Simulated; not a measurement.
{"formula": "Ba2CuUO6", "space_group": "I4/m", "property": "magnetic ground state among collinear orders", "method": {"name": "r²SCAN+U (U = 3 eV on Cu)", "program": "dft", "known_error": "It can choose the wrong order, or give one to a crystal that really has none, and on three antiferromagnets of divalent Cu in our tests, r²SCAN with a U made the strongest coupling 1.3 to 1.9 times the measured one."}, "notes": ["The moments are spins alone, and a site's is that within a sphere whose radius is about 0.4 of its atom's shortest bond.", "A label such as O2 counts that element's sites, in the structure's order.", "The values with spin–orbit coupling rest on a further run, with no atom moved and the spins started along c. All the others leave it out.", "In our tests on ten oxides and oxychlorides of divalent Cu, the gap in r²SCAN with a U missed measured ones by 0.4 eV on average, and was from 1.0 too narrow to 0.4 too wide.", "With spin–orbit coupling a gap in r²SCAN+U is usually too narrow, so it needn't be nearer the real one than the gap without."], "caution": "Some of these results are doubtful; see the notes after them.", "values": {"magnetic_order": "antiferromagnetic", "kind_of_order_is_decided_in_this_method": true, "net_moment_μB_per_formula_unit": 0.0, "site_moments_μB": {"Cu": [0.69, -0.69], "O2": [0.05, -0.05]}, "with_spin_orbit": {"sizes_of_spin_moments_μB": {"Cu": 0.68}}, "without_it_on_the_same_k_points": {"sizes_of_spin_moments_μB": {"Cu": 0.69}}, "list_of_orders": [{"order": "the ground state's order (spins opposed in all of the Cu–Cu pairs at 5.77 Å and half at 6.05 Å)", "energy_meV_per_magnetic_atom": -1.0}, {"order": "parallel spins", "energy_meV_per_magnetic_atom": 0}, {"order": "spins opposed in none of the Cu–Cu pairs at 5.77 Å and all at 6.05 Å", "energy_meV_per_magnetic_atom": 0.2}, {"order": "spins opposed in half of the Cu–Cu pairs at 5.77 Å and half at 6.05 Å", "energy_meV_per_magnetic_atom": 0.7}]}, "structure": {"cell": {"a": 5.769, "c": 8.943}, "sites": [["Ba", "4d", 0, 0.5, 0.25], ["Cu", "2a", 0, 0, 0], ["U", "2b", 0, 0, 0.5], ["O", "4e", 0, 0, 0.2735], ["O", "8h", 0.2213, 0.265, 0]], "relaxed_in": "r²SCAN+U (U = 3 eV on Cu)", "starting_structure": "a calculated one from the Materials Project"}, "ground_state": {"method": "r²SCAN+U", "program": "dft", "energy_above_hull_meV_per_atom": 16}, "notes_on_the_results": {"notes": ["By their coarse meshes of k-points, the list's energies can be several meV off.", "Spins are opposed in all of the Cu–Cu pairs at 5.77 Å and in half at 6.05 Å. The spins form alternating (110) layers, 4.1 Å apart.", "This is the lowest state found from five collinear starts. The list's distances and energies, per Cu, are from rougher runs with fewer k-points, on the structure relaxed from parallel spins. With the full k-points, and relaxed only where that promised a gain, this state lies 0.9 meV per Cu below parallel spins. Relaxing this order promised next to no gain, so its structure is the one to which the parallel start relaxed. The list leaves out the state without moments, which lies at +579.", "The electrons with a U may settle in several states, and this is the lowest that a search found in this cell."]}}